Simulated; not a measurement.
{"formula": "Ni3RhO6", "space_group": "R-3", "property": "a calculation that gave no result", "of": {"calculation": "magnetocrystalline anisotropy", "settings": {"functional": "r2SCAN", "self-consistent": false}}, "method": {"name": "magnetocrystalline anisotropy, for the crystal as relaxed in r²SCAN+U (U = 2.4 eV on Ni)", "program": "dft"}, "notes": ["The remaining notes are on the crystal's structure and ground state.", "r²SCAN+U can choose the wrong magnetic order, or give one to a crystal that really has none."], "caution": "The crystal's structure or ground state is in some doubt; see the notes after the results.", "structure": {"cell": {"a": 8.409, "c": 10}, "sites": [["Ni", "18f", 0.0426, 0.2647, 0.2065], ["Rh", "3a", 0, 0, 0], ["Rh", "3b", 0, 0, 0.5], ["O", "18f", 0.0203, 0.1881, 0.8755], ["O", "18f", 0.0215, 0.2043, 0.3969]], "relaxed_in": "r²SCAN+U (U = 2.4 eV on Ni)", "starting_structure": "a calculated one from the Alexandria database"}, "ground_state": {"method": "r²SCAN+U", "program": "dft", "energy_above_hull_meV_per_atom": 137, "magnetic_order": "ferrimagnetic"}, "notes_on_the_results": {"notes": ["The anisotropy is not settled, since the spins' response to spin–orbit coupling comes out unstable. An unstable response may be the method's fault, or the calculated collinear order may be no minimum.", "The remaining notes are on the crystal's structure and ground state.", "The crystal comes out as a metal with its U, which suits insulators: a U favours moments, and an order of charges or orbitals that would open a gap can be missed.", "The ground state leaves out spin–orbit coupling, which is strong on Rh, and can change or remove the moments, and with them the order and any gap."]}, "run_times": {"this_calculation": ["r²SCAN single point with force-theorem magnetic anisotropy, stopped by an error, 3 runs (20 atoms, 200 k-points, spin-polarised): 41 s to 2.1 min each on 16 vCPUs, summing to 4.2 min."]}}